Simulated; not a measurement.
{"formula": "Ba6Sr2Au", "space_group": "Fm-3m", "property": "Bader charges", "method": {"name": "r²SCAN, with Bader's analysis of the density", "program": "our DFT code", "known_error": "In our tests on over 100 crystals, our DFT code's and VASP's mean charges of an element differed by 0.01 e in the median, and by about 0.3 e at most, in perchlorates, where our DFT code's match a calculation with all the electrons."}, "notes": ["A Bader charge is not an oxidation state: in a salt it's usually smaller, and in an alloy it also counts how the atoms share the space.", "Our own script averages the atoms' charges, and gives any maximum of the density on a bond between two like atoms of a non-metal or metalloid to those atoms.", "Electrons between the atoms, as in an electride, count as an atom's unless the density has a maximum there.", "The values leave out spin–orbit coupling."], "caution": "The crystal's structure or ground state is in some doubt; see the notes after the results.", "values": {"mean_charges_e": {"Ba": 0.6, "Sr": -0.81, "Au": -1.84}, "mean_basin_volumes_Å3": {"Ba": 51.8, "Sr": 87.5, "Au": 49.9}, "electrons_outside_the_atoms_per_formula_unit": 0.14}, "structure": {"cell": {"a": 12.922}, "sites": [["Ba", "24e", 0.2497, 0, 0], ["Sr", "8c", 0.25, 0.25, 0.25], ["Au", "4a", 0, 0, 0]], "relaxed_in": "r²SCAN", "starting_structure": "a calculated one from the Alexandria database"}, "ground_state": {"method": "r²SCAN", "program": "our DFT code", "energy_above_hull_meV_per_atom": 38, "magnetic_order": "none", "kind_of_order_is_decided_in_this_method": false}, "notes_on_the_results": {"notes": ["The density has maxima away from the nuclei, whose 0.14 electrons per formula unit belong to no atom.", "The remaining notes are on the crystal's structure and ground state.", "A rougher run with a net moment of 1 μB held in the primitive cell lay 12.2 meV per atom lower, so a state with moments probably lies lower."]}, "run_times": {"this_property": ["Our DFT code, r²SCAN single point with Bader charges (9 atoms, 6×6×6 k-mesh): 24 s on 4 vCPUs (AMD EPYC)."]}}